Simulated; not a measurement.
{"stack_from_the_bottom_up": "W(110) | 7 atomic planes of N-terminated TiN(111) | Cu(111)", "subject": "The electrical resistance and the adhesion of a thin crystalline layer between two conductors, as at the floor of a via in a chip's wiring.", "series": ["W(110) | 7 atomic planes of N-terminated TiN(111) | another conductor (what changes is that conductor, and with it the match of the lattices)", "Cu(111) | 7 atomic planes of N-terminated TiN(111) | another conductor (what changes is that conductor, and with it the match of the lattices)", "Films of N-terminated TiN(111) between W(110) and Cu(111) (what changes is the film's thickness)", "Liners between W(110) and Cu(111) (what changes is the liner, which is one sheet, a film of about 1 nm, or a few such films)"], "method": {"structure": "Plane-wave PAW r²SCAN in our DFT code, at 0 K, with a smooth cutoff centred on 510 eV and no spin–orbit coupling. The slab has 172 atoms and 69 Å², with vacuum beyond it and a dipole correction. Its crystals share one plane lattice, at which each bulk was relaxed along the normal. Each lead's outer planes keep that bulk's spacing, and the upper ones move as one block. The rest was relaxed with 12 k-points in the plane and 0.2 eV of Gaussian smearing, without spin.", "search": "The learned potentials PET-MAD-XS and PET-MAD proposed forms, in 495 relaxations and short anneals. Those varied each crystal's translation and twin, and the number of each lead's atoms at its face (by whole formula units), which come from or go to its bulk. 2 of 2 independent searches ended within 0.01 J/m² of PET-MAD's lowest. r²SCAN relaxed 9 forms, and the lowest that kept both leads' crystals whole is given. The faces, their terminations and orientation, and the repeat were chosen, and not searched. The interfaces were kept sharp, so mixing and reaction weren't tried.", "resistance": "Landauer transmission at zero bias between two semi-infinite perfect crystals, from plane-wave PAW DFT in our DFT code, in r²SCAN, PBEsol, LAK (the meta-GGA of Lebeda, Aschebrock and Kümmel) and PBEsol+SOC (with spin–orbit coupling), all on one structure. The junction's potential comes from a slab of 282 atoms, with about 15 Å or more of each crystal, k-points that span 38 Å or more, a Gaussian smearing of 0.1 eV and no search for lower electronic states. Each crystal's potential comes from a bulk run of its own. The plane waves fade out smoothly around 510 eV in r²SCAN, 480 eV in PBEsol, 570 eV in LAK and 480 eV in PBEsol+SOC. The conductance per area, G, is averaged over the electrons' energies at 300 K, with the atoms at rest, and is summed over 74 inequivalent k-points in r²SCAN, on a fixed mesh of 18×8. With G₁ and G₂ the perfect crystals' ballistic conductances, the specific resistance is 1/G − (1/G₁ + 1/G₂)/2, a formula that takes the arriving electrons' directions to be randomised. 1 fΩ m² is 10⁻¹⁵ Ω m².", "adhesion": "The work of adhesion parts two materials. A bare lead is left with a perfect, pure face, for which any atoms come from or go to its bulk, and a film stays on its other side. Each half keeps the stack's plane lattice, and was shaken and relaxed by r²SCAN, with no search for reconstructions. The energies are single points with 26 k-points and 0.15 eV of smearing, extrapolated to none, each with a search for lower electronic states, which tries other magnetic orders in r²SCAN only. PBEsol and RPBE use r²SCAN's structures, scaled evenly to their own mean volume of the two leads."}, "checks_and_errors": {"resistance": "This method missed its lab check. On sharp joins of 27 pairs of elemental metals, the main method differed from the resistances measured in cold, mostly sputtered multilayers by a factor of 1.8 on average, with 16 too high, and several off by over threefold. A magnet counted by a quarter of the sum of its two spins' resistances. Without the 4 pairs that mix most in those samples the mean factor was 1.6. Where two pairs' measurements differ by over 75%, it ordered them rightly 83% of the time. Through a layer of h-BN it was many orders of magnitude under the one measurement, whose transferred sheet may not have been in clean contact. We found no usable measurement for a conducting liner, a residue or a compound's join. As a second code, SIESTA with TBtrans repeated 88 of our smaller junctions in PBEsol, on the same structures and by the same formula. Of those, 53 had a liner or residue, and 81 were drawn at random. It gave no result on 2 more. It hadn't finished 2 more. Our DFT code's whole resistance differed from SIESTA's by a median 1.9%, and by at most 17%.", "adhesion": "Works of adhesion missed our lab check, on 12 similar pairs, nearly all with Cu. Clean cells at 0 K differed from the measurements, most of which were made hot, by 99% of their size on average (10 too high).", "our_tests_of_these_stacks": "In 12 stacks, longer leads with refined k-points moved the resistance by under 4%, but by 9% through graphene. In eight, denser k-points moved the work by under 1%. Relaxing 4 Å more of each lead moved the work by up to 3%, and the resistance by up to 4% in six joins and by 5, 9 and 21% through three crystalline films. In 11 such stacks drawn at random, a search of twice the effort from another seed found a form over 0.01 J/m² lower once, by 0.08 J/m². The match matters more: Mo(001) | TiN(001) | Mo(001) had about three times the resistance and twice the adhesion with Mo[100] along TiN[110], atom for atom, as with their cube axes aligned, at 8:9 cells.", "limits": "The film has no vacancies or grain boundaries, and its atoms are at rest, so it lacks a real film's own resistivity, and its resistance needn't rise with its thickness. A real liner is often amorphous, off its formula or oxidised. A small repeat has no widely spaced misfit dislocations, and fixes the crystals' orientation and strain."}, "layers_in_r²SCAN": {"lower W": {"crystal": "bcc", "surface_cells": 10, "principal_strains_in_the_plane_percent": [-1.1, -2.1], "strain_along_the_normal_percent": 1.3}, "TiN": {"crystal": "rock salt", "surface_cells": 9, "principal_strains_in_the_plane_percent": [-0.3, -1.3], "height_from_its_lowest_atom_to_its_highest_A": 7.4, "mean_and_largest_distance_of_an_atom_from_its_crystal's_site_A": [0.08, 0.17], "least_angle_between_its_closest_rows_of_metal_atoms_and_those_of_the_crystal_below_deg": 0}, "upper Cu": {"crystal": "fcc", "surface_cells": 12, "principal_strains_in_the_plane_percent": [2.2, 1.2], "strain_along_the_normal_percent": -1.2, "least_angle_between_its_closest_rows_of_metal_atoms_and_those_of_the_crystal_below_deg": 29}, "atoms_added_to_the_lower_and_the_upper_lead's_perfect_face": [-1, 0]}, "resistance": {"by_method": {"r²SCAN": {"specific_resistance_fOhm_m2": 11.1, "conductance_per_fOhm_m2": 0.08229, "perfect_crystal's_ballistic_conductance_per_fOhm_m2": {"lower W": 0.842, "upper Cu": 1.12}, "percent_of_channels_reflected": {"lower W": 90.2, "upper Cu": 92.6}, "percent_that_must_reflect_for_want_of_a_channel_at_the_same_wavevector_of_this_cell": {"lower W": 0.0, "upper Cu": 25.0}, "change_in_the_resistance_on_every_other_k_point_percent": 0.6}, "PBEsol": {"specific_resistance_fOhm_m2": 9.51, "conductance_per_fOhm_m2": 0.09516, "perfect_crystal's_ballistic_conductance_per_fOhm_m2": {"lower W": 0.916, "upper Cu": 1.11}, "percent_of_channels_reflected": {"lower W": 89.6, "upper Cu": 91.5}, "percent_that_must_reflect_for_want_of_a_channel_at_the_same_wavevector_of_this_cell": {"lower W": 2.0, "upper Cu": 19.0}, "change_in_the_resistance_on_every_other_k_point_percent": -1.0}, "LAK": {"specific_resistance_fOhm_m2": 12.4, "conductance_per_fOhm_m2": 0.07368, "perfect_crystal's_ballistic_conductance_per_fOhm_m2": {"lower W": 0.742, "upper Cu": 1.12}, "percent_of_channels_reflected": {"lower W": 90.1, "upper Cu": 93.4}, "percent_that_must_reflect_for_want_of_a_channel_at_the_same_wavevector_of_this_cell": {"lower W": 0.0, "upper Cu": 33.0}, "change_in_the_resistance_on_every_other_k_point_percent": -0.3}, "PBEsol+SOC": {"specific_resistance_fOhm_m2": 9.63, "conductance_per_fOhm_m2": 0.09332, "perfect_crystal's_ballistic_conductance_per_fOhm_m2": {"lower W": 0.785, "upper Cu": 1.11}, "percent_of_channels_reflected": {"lower W": 88.1, "upper Cu": 91.6}, "percent_that_must_reflect_for_want_of_a_channel_at_the_same_wavevector_of_this_cell": {"lower W": 0.0, "upper Cu": 29.0}, "change_in_the_resistance_on_every_other_k_point_percent": 0.1}}, "range_across_methods_as_percent_of_their_mean": 27.5, "what_it_adds_to_a_via_of_10_by_10_nm_in_r²SCAN_ohm": 111}, "adhesion": {"lower W | TiN": {"work_of_adhesion_J_m2": {"r²SCAN": 4.83, "PBEsol": 5.78, "RPBE": 3.9}, "work_functions_of_the_parted_faces_in_r²SCAN_eV": {"lower half": 4.96, "upper half": 6.88}}, "TiN | upper Cu": {"work_of_adhesion_J_m2": {"r²SCAN": 2.1, "PBEsol": 2.41, "RPBE": 1.18}, "work_functions_of_the_parted_faces_in_r²SCAN_eV": {"lower half": 7.15, "upper half": 4.78}}}, "other_low_forms": [{"r²SCAN_energy_over_the_given_form_J_m2": 0.017, "r²SCAN_specific_resistance_fOhm_m2": 11.1}], "with_copper_for_comparison": {"Cu(111) | 7 atomic planes of N-terminated TiN(111) | Cu(111)": {"specific_resistance_fOhm_m2": {"r²SCAN": 2.62, "PBEsol": 2.2, "LAK": 2.89}, "work_of_adhesion_J_m2": {"r²SCAN": 1.85, "PBEsol": 2.19, "RPBE": 0.94}}}, "bonds_and_charges_in_r²SCAN": {"lower W | TiN": {"spacing_of_the_two_first_layers_A": 1.32, "their_ranges_of_heights_A": [0.06, 0.06], "pairs_of_the_two_materials": {"W-N": {"shortest_A": 2.11, "within_2.59_A": {"per_nm2": 39.3, "mean_A": 2.17}}, "W-Ti": {"shortest_A": 2.72, "within_3.48_A": {"per_nm2": 13.1, "mean_A": 2.74}}}, "atoms_at_the_interface": {"lower W": {"W": {"atoms": 9, "mean_bader_charge_e": 0.83}}, "TiN": {"N": {"atoms": 9, "mean_bader_charge_e": -1.62}}}}, "TiN | upper Cu": {"spacing_of_the_two_first_layers_A": 1.77, "their_ranges_of_heights_A": [0.06, 0.08], "pairs_of_the_two_materials": {"N-Cu": {"shortest_A": 1.94, "within_2.44_A": {"per_nm2": 17.5, "mean_A": 2.03}}, "Ti-Cu": {"shortest_A": 2.79, "within_3.32_A": {"per_nm2": 30.6, "mean_A": 3.06}}}, "atoms_at_the_interface": {"TiN": {"N": {"atoms": 9, "mean_bader_charge_e": -1.5}}, "upper Cu": {"Cu": {"atoms": 12, "mean_bader_charge_e": 0.24}}}}, "the leads' deeper relaxed planes": {"lower W": {"W": {"atoms": 20, "mean_bader_charge_e": 0.01}}, "upper Cu": {"Cu": {"atoms": 24, "mean_bader_charge_e": 0.01}}}, "net_bader_charge_e_per_nm2": {"lower W": 10.9, "TiN": -15.3, "upper Cu": 4.4}}, "structure": {"about": "The relaxed slab. Its first 20 atoms and its next 24 are perfect crystal, which the lower and the upper lead continue.", "cell_A": [[5.156, 0.0, 0.0], [-2.4586, 13.3254, 0.0], [0.0, 0.0, 41.0]], "atoms_A": [["W", -1.967, 10.66, 8.771], ["W", 0.365, 11.993, 8.771], ["W", 0.0, 0.0, 8.771], ["W", 2.332, 1.333, 8.771], ["W", -0.492, 2.665, 8.771], ["W", 1.84, 3.998, 8.771], ["W", -0.983, 5.33, 8.771], ["W", 1.349, 6.663, 8.771], ["W", -1.475, 7.995, 8.771], ["W", 0.857, 9.328, 8.771], ["W", -0.555, 9.994, 6.5], ["W", 1.777, 11.327, 6.5], ["W", -1.047, 12.659, 6.5], ["W", 3.744, 0.666, 6.5], ["W", 0.92, 1.999, 6.5], ["W", 3.252, 3.331, 6.5], ["W", 0.429, 4.664, 6.5], ["W", 2.761, 5.996, 6.5], ["W", -0.063, 7.329, 6.5], ["W", 2.269, 8.662, 6.5], ["Cu", 0.422, 2.749, 32.146], ["Cu", 3.0, 2.749, 32.146], ["Cu", 1.731, 4.97, 32.146], ["Cu", -0.847, 4.97, 32.146], ["Cu", 3.04, 7.191, 32.146], ["Cu", 0.462, 7.191, 32.146], ["Cu", -0.808, 9.412, 32.146], ["Cu", 1.771, 9.412, 32.146], ["Cu", 0.501, 11.633, 32.146], ["Cu", -2.077, 11.633, 32.146], ["Cu", 4.269, 0.528, 32.146], ["Cu", 1.691, 0.528, 32.146], ["Cu", 1.708, 3.484, 34.185], ["Cu", 4.286, 3.484, 34.185], ["Cu", 3.017, 5.705, 34.185], ["Cu", 0.439, 5.705, 34.185], ["Cu", -0.831, 7.926, 34.185], ["Cu", 1.748, 7.926, 34.185], ["Cu", 0.478, 10.146, 34.185], ["Cu", 3.056, 10.146, 34.185], ["Cu", 1.787, 12.367, 34.185], ["Cu", -0.791, 12.367, 34.185], ["Cu", 0.399, 1.263, 34.185], ["Cu", 2.977, 1.263, 34.185], ["W", 0.439, 11.991, 13.31], ["W", 0.067, -0.006, 13.273], ["W", 2.361, 1.324, 13.26], ["W", 4.632, 2.666, 13.299], ["W", 1.771, 4.006, 13.293], ["W", 4.098, 5.336, 13.286], ["W", 1.288, 6.66, 13.305], ["W", 3.647, 7.983, 13.33], ["W", 0.866, 9.316, 13.343], ["W", -1.917, 10.656, 13.339], ["W", 1.795, 11.316, 11.046], ["W", -1.03, 12.641, 11.035], ["W", 3.752, 0.654, 11.031], ["W", 0.916, 1.997, 11.025], ["W", 3.244, 3.334, 11.029], ["W", 0.416, 4.669, 11.038], ["W", 2.746, 6.006, 11.039], ["W", -0.073, 7.339, 11.044], ["W", 2.27, 8.667, 11.053], ["W", -0.544, 9.991, 11.054], ["N", -1.39, 11.438, 16.928], ["N", 1.186, 12.94, 16.907], ["N", 1.134, 1.135, 16.925], ["N", 3.803, 2.639, 16.959], ["N", 1.294, 4.108, 16.971], ["N", 3.906, 5.566, 16.971], ["N", 1.323, 7.018, 16.966], ["N", -1.297, 8.478, 16.961], ["N", 1.226, 9.954, 16.949], ["Ti", -0.466, 9.963, 18.36], ["Ti", 2.118, 11.453, 18.35], ["Ti", -0.448, 12.95, 18.348], ["Ti", 4.618, 1.113, 18.362], ["Ti", 2.078, 2.603, 18.371], ["Ti", -0.476, 4.081, 18.377], ["Ti", 2.121, 5.544, 18.375], ["Ti", -0.446, 7.015, 18.37], ["Ti", 2.12, 8.49, 18.366], ["N", 0.403, 11.464, 19.506], ["N", -2.16, 12.942, 19.5], ["N", 2.902, 1.096, 19.505], ["N", 0.353, 2.58, 19.519], ["N", 2.956, 4.062, 19.527], ["N", 0.397, 5.544, 19.531], ["N", 2.982, 7.025, 19.53], ["N", 0.403, 8.505, 19.521], ["N", 2.978, 9.984, 19.512], ["Ti", 1.272, 9.973, 20.717], ["Ti", -1.319, 11.464, 20.711], ["Ti", 1.294, 12.952, 20.712], ["Ti", 1.194, 1.083, 20.714], ["Ti", 3.775, 2.575, 20.723], ["Ti", 1.238, 4.07, 20.73], ["Ti", 3.83, 5.528, 20.731], ["Ti", 1.239, 7.022, 20.731], ["Ti", -1.311, 8.514, 20.726], ["N", 2.144, 11.464, 21.958], ["N", -0.429, 12.947, 21.956], ["N", 4.623, 1.087, 21.963], ["N", 2.074, 2.575, 21.964], ["N", -0.494, 4.063, 21.966], ["N", 2.097, 5.532, 21.971], ["N", -0.459, 7.023, 21.969], ["N", 2.117, 8.511, 21.964], ["N", -0.454, 9.978, 21.962], ["Ti", 2.984, 9.994, 23.335], ["Ti", 0.419, 11.476, 23.213], ["Ti", -2.149, 12.955, 23.332], ["Ti", 2.905, 1.108, 23.334], ["Ti", 0.344, 2.588, 23.219], ["Ti", 2.933, 4.07, 23.346], ["Ti", 0.372, 5.55, 23.344], ["Ti", 2.965, 7.034, 23.222], ["Ti", 0.394, 8.514, 23.343], ["N", -1.271, 11.469, 24.248], ["N", 1.276, 12.911, 24.296], ["N", 1.183, 1.121, 24.254], ["N", 3.811, 2.581, 24.253], ["N", 1.201, 4.025, 24.304], ["N", 3.805, 5.566, 24.261], ["N", 1.274, 7.027, 24.256], ["N", -1.339, 8.473, 24.301], ["N", 1.262, 10.011, 24.256], ["Cu", 1.677, 0.62, 26.069], ["Cu", 4.281, 0.463, 26.021], ["Cu", 3.152, 2.74, 26.075], ["Cu", 0.486, 2.799, 26.004], ["Cu", -0.86, 5.062, 26.075], ["Cu", 1.744, 4.905, 26.027], ["Cu", 0.613, 7.182, 26.077], ["Cu", 3.103, 7.24, 26.005], ["Cu", 1.757, 9.504, 26.07], ["Cu", -0.795, 9.347, 26.025], ["Cu", -1.925, 11.624, 26.072], ["Cu", 0.566, 11.682, 25.999], ["Cu", 3.022, 1.271, 28.073], ["Cu", 0.406, 1.297, 28.053], ["Cu", 4.349, 3.529, 28.073], ["Cu", 1.772, 3.475, 28.061], ["Cu", 0.484, 5.713, 28.076], ["Cu", 3.024, 5.74, 28.056], ["Cu", 1.811, 7.973, 28.073], ["Cu", -0.766, 7.918, 28.061], ["Cu", 3.102, 10.156, 28.073], ["Cu", 0.486, 10.182, 28.053], ["Cu", -0.727, 12.413, 28.07], ["Cu", 1.851, 12.36, 28.058], ["Cu", 4.299, 2.022, 30.114], ["Cu", 1.719, 2.011, 30.11], ["Cu", 0.462, 4.235, 30.116], ["Cu", 3.032, 4.241, 30.109], ["Cu", 1.76, 6.465, 30.115], ["Cu", -0.819, 6.454, 30.111], ["Cu", 3.08, 8.678, 30.115], ["Cu", 0.494, 8.684, 30.109], ["Cu", -0.778, 10.907, 30.114], ["Cu", 1.799, 10.896, 30.109], ["Cu", 0.542, 13.119, 30.114], ["Cu", -2.044, 13.125, 30.108], ["W", 1.975, 11.405, 15.596], ["W", -0.623, 12.887, 15.606], ["W", 4.547, 1.055, 15.646], ["W", 2.112, 2.57, 15.654], ["W", -0.378, 4.07, 15.654], ["W", 2.239, 5.551, 15.636], ["W", -0.357, 7.017, 15.623], ["W", 2.156, 8.478, 15.619], ["W", -0.513, 9.935, 15.61]]}, "run_times": ["r²SCAN relaxation of a bulk crystal, in our DFT code, 3 runs (1 to 2 atoms): 4 to 5 s each on 8 vCPUs (AMD EPYC).", "r²SCAN relaxation of the bulk crystals on their common plane lattice, in our DFT code (2 atoms): 162 s on 16 vCPUs (Intel Xeon 6975P-C).", "search for the stack's forms with the learned potentials PET-MAD-XS and PET-MAD, 2 runs (172 atoms): 1,458 to 2,939 s each on 16 vCPUs (AMD EPYC).", "r²SCAN relaxation of the stack, in our DFT code, 6 runs (170 to 172 atoms): 51 to 150 s each on one H100.", "r²SCAN single point of a strained bulk crystal, in our DFT code, 2 runs (1 atoms): 77 to 91 s each on 16 vCPUs (Intel Xeon Platinum 8259CL, Intel Xeon Platinum 8488C).", "r²SCAN relaxation of the stack, in our DFT code, 3 runs (172 atoms): 693 to 5,788 s each on 32 vCPUs (AMD EPYC, AMD EPYC 9755).", "r²SCAN single point, in our DFT code, in which at least one calculation stopped for want of memory, 2 runs: 1,596 to 2,557 s each on 32 vCPUs (Intel Xeon).", "r²SCAN single point, in our DFT code, 4 runs (112 to 172 atoms): 65 to 105 s each on one H100.", "r²SCAN relaxation of one of the parted halves, in our DFT code, 2 runs (50 to 60 atoms): 85 to 160 s each on 16 vCPUs (AMD EPYC, Intel Xeon).", "r²SCAN single point, in our DFT code, 2 runs (50 to 60 atoms): 745 to 1,119 s each on 16 vCPUs (AMD EPYC, Intel Xeon).", "PBEsol relaxation of a bulk crystal, in our DFT code (1 atoms): 8 s on 16 vCPUs (AMD EPYC).", "PBEsol relaxation of a bulk crystal, in our DFT code (1 atoms): 6 s on 8 vCPUs (AMD EPYC).", "PBEsol single point, in our DFT code, 2 runs (50 to 60 atoms): 444 to 459 s each on 16 vCPUs (Intel Xeon).", "RPBE relaxation of a bulk crystal, in our DFT code (1 atoms): 7 s on 16 vCPUs (AMD EPYC).", "RPBE relaxation of a bulk crystal, in our DFT code (1 atoms): 6 s on 8 vCPUs (AMD EPYC).", "RPBE single point, in our DFT code, 2 runs (50 to 60 atoms): 519 to 856 s each on 16 vCPUs (Intel Xeon).", "r²SCAN relaxation of one of the parted halves, in our DFT code, 2 runs (112 to 123 atoms): 316 to 549 s each on 32 vCPUs (AMD EPYC, Intel Xeon).", "PBEsol single point, in our DFT code, 2 runs (123 to 172 atoms): 47 to 85 s each on one H100.", "RPBE single point, in our DFT code, 2 runs (123 to 172 atoms): 36 to 64 s each on one H100.", "PBEsol single point, in our DFT code, in which at least one calculation stopped for want of memory: 975 s on 32 vCPUs (AMD EPYC).", "RPBE single point, in our DFT code, in which at least one calculation stopped for want of memory: 538 s on 32 vCPUs (AMD EPYC).", "PBEsol single point of a strained bulk crystal, in our DFT code (1 atoms): 25 s on 16 vCPUs (AMD EPYC).", "RPBE single point of a strained bulk crystal, in our DFT code (1 atoms): 58 s on 16 vCPUs (Intel Xeon).", "PBEsol single point, in our DFT code (112 atoms): 728 s on 32 vCPUs (Intel Xeon).", "RPBE single point, in our DFT code (112 atoms): 433 s on 32 vCPUs (Intel Xeon).", "r²SCAN transmission in our DFT code, 2 runs (282 atoms): 148 to 149 s each on one H100.", "PBEsol transmission in our DFT code (282 atoms): 143 s on one H100.", "LAK transmission in our DFT code (282 atoms): 179 s on one H100.", "transmission in our DFT code, with no result as it ran out of memory: 294 s on one H100.", "PBEsol+SOC transmission in our DFT code, in which at least one calculation stopped for want of memory: 4 s on 32 vCPUs (AMD EPYC).", "PBEsol+SOC transmission in our DFT code (282 atoms): 1,414 s on one H100."]}